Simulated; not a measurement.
{"formula": "KS2O3", "space_group": "Cc", "property": "point defect", "of": {"defect": "interstitial H"}, "method": {"name": "DD-RSH-CAM supercell at one k-point, with the atoms held where r²SCAN left them after a search in PBEsol, and corrected for its size", "program": "VASP 6.6.1, with our DFT code for the band gap and the permittivities, and pydefect 0.10.1 for the correction", "known_error": "Hydrogen's levels were 0.13 eV from measured ones on average in eight semiconductors, though in wide gaps it came out deep where a shallow state is also seen."}, "notes": ["Only its likeliest places were calculated, so a lower one may have been missed. Only the nearest neighbours are listed, so longer bonds may be left out.", "In our tests on nine oxides of Zn, Cd or main-group metals, DD-RSH-CAM's gap was always wider than the measured one, by 0.7 eV on average. So this gap may be too wide, and levels may lie nearer one edge or both than is given.", "The remaining notes are on the crystal's structure and ground state.", "The gap in r²SCAN is typically 20 to 30% too narrow, by our tests."], "caution": "Some of these results are doubtful; see the notes after them.", "structure": {"cell": {"a": 22.225, "b": 8.005, "c": 10.137, "beta": 102.48}, "sites": [["K", "4a", 0, 0.0725, 0], ["K", "4a", 0.1551, 0.4118, 0.0613], ["K", "4a", 0.2053, 0.1151, 0.6763], ["K", "4a", 0.2918, 0.3453, 0.3906], ["S", "4a", 0.0099, 0.4468, 0.1759], ["S", "4a", 0.0319, 0.3104, 0.3458], ["S", "4a", 0.0551, 0.3165, 0.7326], ["S", "4a", 0.1188, 0.1941, 0.3451], ["S", "4a", 0.2727, 0.1699, 0.0069], ["S", "4a", 0.3639, 0.3707, 0.7187], ["S", "4a", 0.3688, 0.2108, 0.023], ["S", "4a", 0.3783, 0.1429, 0.8372], ["O", "4a", 0.0136, 0.1993, 0.6497], ["O", "4a", 0.0585, 0.3012, 0.877], ["O", "4a", 0.1153, 0.3315, 0.6979], ["O", "4a", 0.1162, 0.058, 0.4388], ["O", "4a", 0.1179, 0.1438, 0.2062], ["O", "4a", 0.1674, 0.3167, 0.3959], ["O", "4a", 0.2405, 0.299, 0.9168], ["O", "4a", 0.2595, 0.0012, 0.9537], ["O", "4a", 0.2656, 0.1891, 0.1463], ["O", "4a", 0.2972, 0.3908, 0.6711], ["O", "4a", 0.3917, 0.5041, 0.8089], ["O", "4a", 0.395, 0.3293, 0.6102]], "relaxed_in": "r²SCAN", "starting_structure": "a measured one from the Crystallography Open Database"}, "values": {"host_band_gap_eV": 7.41, "stable_charges": [1, 0, -1], "transition_levels": [{"charges": "+1/0", "above_valence_band_eV": 3.69, "below_conduction_band_eV": 3.72}, {"charges": "0/-1", "above_valence_band_eV": 3.94, "below_conduction_band_eV": 3.47}]}, "ground_state": {"method": "r²SCAN", "program": "our DFT code", "energy_above_hull_meV_per_atom": 39, "magnetic_order": "none"}, "notes_on_the_results": {"notes": ["Charges from +1 to −1 were calculated, in a supercell of 96 atoms whose images lie 11.8 Å apart. There, at one mean-value k-point, away from Γ, VASP relaxed 13 defect structures with PBEsol, and then, with r²SCAN, the best at each charge that the defect held. A relaxation stops, often at its first step in the second functional, once it is predicted to gain under 4 meV more in the first or 8 meV in the second, and that gain is counted. One that runs out of steps may have up to 50 meV left. The size correction (after Kumagai and Oba) uses a static permittivity taken as 5.4 to 6.0 by axis. In our DFT code's perturbation theory with r²SCAN a polar vibration is too near zero in frequency to fix the permittivity, and that vibration is taken as real and very soft.", "VASP then ran DD-RSH-CAM on three of the defect's structures and on the perfect cell, with the atoms held. Those are the states that were stable in r²SCAN or might become so, and the hybrid hasn't tested any other charge. The valence-band top is the perfect cell's highest level, moved by r²SCAN's step from its k-point to the true top, and the gap of 7.4 eV is DD-RSH-CAM's by our DFT code. DD-RSH-CAM's share of exact exchange falls from 100% at short range to 39% at long range, which is the inverse of the crystal's electronic permittivity, and is half way between at 0.4 Å.", "As the Fermi level rises through the gap, the defect's charge goes from +1 to 0, then −1. (+1/0) lies 3.69 eV above the valence-band top and 3.72 eV below the conduction-band bottom. (0/−1) lies 3.94 eV above the valence-band top and 3.47 eV below the conduction-band bottom.", "Counting from the valence-band top, the study from r²SCAN's energies, in HSE06's gap of 5.1 eV, has (+1/0) at 2.29 eV; (0/−1) at 2.61 eV. That puts (+1/0) 2.82 eV and (0/−1) 2.51 eV below HSE06's conduction-band bottom.", "At a charge of +1, it has 1 O at 1.10 Å. At a charge of 0, with one unpaired electron and 91% of the atoms' spin on two S, it has 1 S at 1.36 Å, and one S atom has moved 1.3 Å away from it. At a charge of −1, it has 1 S at 1.38 Å, and one S atom has moved 1.2 Å away from it.", "At a charge of −1, DD-RSH-CAM leaves a force of 1.1 eV/Å, net of any in the perfect cell, on an atom, so that state might gain up to some tenths of an eV by relaxing."]}, "run_times": {"this_property": ["Our DFT code, r²SCAN DFPT permittivity and Born charges with their ground state (48 atoms, 15 k-points, further k-points of its own for the field's response): 32 s on 16 vCPUs (AMD EPYC).", "Our DFT code, RPA@r²SCAN dielectric matrix at one q-point with its ground state (48 atoms, 1 k-point, 3,673 empty bands, 100 eV screening cutoff): 4.6 min on 16 vCPUs (Intel Xeon).", "Our DFT code, DD-RSH-CAM single point (48 atoms, 9 k-points): 5.2 min on 32 vCPUs (AMD EPYC).", "Our DFT code, DD-RSH-CAM's screened stand-in single point with band energies (48 atoms, 9 k-points, bands at 2 k-points): 5.3 min on 32 vCPUs (Intel Xeon).", "Our DFT code, r²SCAN single point (48 atoms, 15 k-points): 39 s on 4 vCPUs (Intel Xeon 6975P-C).", "Our DFT code, HSE06 single point with band energies (48 atoms, 9 k-points, bands at 2 k-points): 4.8 min on 32 vCPUs (Intel Xeon).", "Our DFT code, r²SCAN single point with band energies (48 atoms, 30 k-points, bands at 4 k-points): 99 s on 4 vCPUs (Intel Xeon Platinum 8259CL).", "Our DFT code, r²SCAN DFPT Γ-point phonons, permittivity and Born charges with their ground state (48 atoms, 15 k-points, further k-points of its own for the field's response): 10 s on one H100 GPU.", "pydefect, finite-size charge corrections, 15 runs: 2 to 3 s each on 4 vCPUs (AMD EPYC), summing to 40 s.", "Its runs, timed or not, include those on the perfect crystal, and the semilocal search for the defect's structures."]}}